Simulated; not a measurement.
{"fragment": "Al(Me-amd)", "formula": "AlC4H9N2", "abbreviations": {"Me-amd": "N,N'-dimethylacetamidinate, C4H9N2"}, "face": "Cu(111)", "about": "Part of a network of reactions for the thermal atomic layer deposition of Cu on itself. The slab was cut from the crystal at rev-vdW-DF2's lattice (a = 3.608 Å), and is 6.2 Å thick, with its lowest 50% of atoms held. In rev-vdW-DF2's tests of this slab with Cl, CO and an adatom, a finer k-mesh than the energies' moved an energy of adsorption by up to 0.02 eV (1.4%), a wider cell (where the site was the same) by 0.03 eV (2.2%), and more held layers by 0.04 eV (3.0%), where the percentages are of those energies' mean size.", "method": "Plane-wave PAW DFT. rev-vdW-DF2 made the structures and vibrations, from starts that learned potentials proposed, and r²SCAN+rVV10, optB88-vdW and RPBE are single points on those structures. optB88-vdW is close kin to rev-vdW-DF2, so their agreement shows little, and RPBE has no dispersion, so it binds large fragments too weakly. A star marks what is adsorbed. Each fragment is alone in its cell on a clean face, where a film that grows is crowded and rough. Energies are electronic, with no zero-point energy unless they say so. The slab is Cu64, with its lowest 32 atoms held, in a cell of 0.90 nm² by 25 Å, with a dipole correction. Its k-mesh is 2×2 shifted for structures and 4×4 shifted for energies, which are extrapolated from a Gaussian smearing of 0.2 eV. Each energy had a search for lower electronic states. rev-vdW-DF2's also tested for a magnet, and the other methods have spin only where it found one. Free molecules and solids were relaxed in rev-vdW-DF2 too, in cells and meshes of their own, and each method has one cutoff for them and the slab. Atoms count as bonded within 1.22 times the sum of their covalent radii plus 0.1 Å, and hollows of different stacking aren't told apart. Wavenumbers are with the slab held still, so by the reduced mass the stretch of a bond to one of its atoms is too low, by up to about half where that atom is much the lighter.", "search": "The learned potential PET-MAD relaxed 112 starts, which were made by docking it at random sites. It then tried 96 changes to the lowest. Another learned potential relaxed 144 more starts. DFT relaxed 5 of the proposed structures.", "known_errors": ["Against 9 binding energies of H, O and small molecules on Ru, Rh and Ir, derived from measurements, the mean absolute error was 0.33 eV (29% of the mean size) in rev-vdW-DF2, 0.49 (43%) in r²SCAN+rVV10, 0.33 (29%) in optB88-vdW and 0.29 (25%) in RPBE. In rev-vdW-DF2, all of them were too strong. RPBE's error is mostly that of NH₃ and two alkanes, which it binds too weakly or not at all. In rev-vdW-DF2, 7 differences between them of over 0.2 eV (0.61 on average) were 25% off, and 100% had the right sign. So rev-vdW-DF2 missed our pass mark (0.2 eV and 25%, with differences under 50% off and 85% right in sign). Trends between faces are barely tested. No measured case had a halogen, a precursor or a large ligand, or was on Mo or a compound.", "In all 26 whole reactions that were checked against tabulated enthalpies (of metal halides, carbonyls and RuO₄), all four methods put the way from the gaseous precursor to the film too far uphill, by a mean 1.6 to 1.9 eV a molecule (47% to 57% of the mean size). Their spread doesn't show this error, and how it's shared among the steps is unknown.", "A random 75 early fragments were searched again, about three times as hard and from another seed. In rev-vdW-DF2 that found a state over 0.1 eV lower (3% of a mean formation energy) in 6 of them, by at most 0.8 eV. The larger ones among them had had about 50 to 65 starts on PET-MAD, where later ones have 112."], "formation_energy_eV": {"reaction": "Al(solid) + 4 CH4(g) + 2 NH3(g) → Al(Me-amd)* + 6.5 H2(g)", "rev-vdW-DF2": 2.54, "r²SCAN+rVV10": 2.98, "optB88-vdW": 2.28, "RPBE": 4.1, "range": "1.82 eV, 61% of their mean size (0.70 eV without RPBE)", "signs": "agree"}, "in_rev-vdW-DF2": {"bonded": "Al to 3 Cu", "bonds_to_the_slab_Å": {"Al1–Cu(s)": [2.42, 2.46, 2.47]}, "own_bonds_Å": {"Al1–N6": 1.93, "C2–N6": 1.45, "Al1–C7": 2.34, "N6–C7": 1.34, "C7–C8": 1.49, "Al1–N12": 1.93, "C7–N12": 1.34, "N12–C13": 1.44}, "bader_charge_e": 0.98, "bader_charges_e": {"Al1": 1.83, "C2": 0.37, "N6": -1.37, "C7": 0.98, "C8": 0.01, "N12": -1.37, "C13": 0.37}, "work_function_eV": {"clean": 5.02, "with_it": 3.23}, "d_band_centre_of_the_bonded_atoms_when_clean_eV": -2.44, "largest_move_of_a_slab_atom_Å": 0.05, "wavenumbers_cm-1": "24 34 46 72 73 76 102 117 129 155 188 190 255 271 319 504 554 580 584 796 929 1009 1062 1087 1107 1126 1136 1250 1347 1382 1401 1416 1427 1439 1441 1442 1445 1494 1504 2893 2899 2942 2947 2950 2992 2994 3011 3050", "structure_Å": "Al1 0.00 0.00 1.94; C2 -0.64 -2.45 3.88; H3 -1.24 -2.44 4.81; H4 -1.27 -2.87 3.08; H5 0.21 -3.14 4.02; N6 -0.23 -1.13 3.49; C7 0.61 -0.34 4.18; C8 1.23 -0.67 5.50; H9 2.25 -1.05 5.33; H10 1.31 0.22 6.13; H11 0.66 -1.44 6.02; N12 0.87 0.77 3.48; C13 1.82 1.79 3.86; H14 1.53 2.30 4.79; H15 2.84 1.39 3.98; H16 1.86 2.55 3.06; Cu(s) -1.29 0.74 0.03; Cu(s) 0.01 -1.49 -0.02; Cu(s) 1.29 0.73 -0.03"}, "run_times": ["a search for a fragment's poses with the learned potential PET-MAD (80 atoms): 1,007 s on 16 vCPUs (AMD EPYC).", "relaxations with a learned potential, and not DFT (80 atoms): 42 s on one shared H100.", "rev-vdW-DF2 relaxation of a slab, 6 runs (64 to 80 atoms): 33 to 352 s each on 16 vCPUs (AMD EPYC).", "rev-vdW-DF2 single point on a slab, with a search for lower electronic states, 3 runs (64 to 80 atoms): 22 to 492 s each on 16 vCPUs (AMD EPYC, Intel Xeon).", "r²SCAN+rVV10 single point on a slab, with a search for lower electronic states, 2 runs (64 to 80 atoms): 210 to 258 s each on 16 vCPUs (AMD EPYC).", "optB88-vdW single point on a slab, with a search for lower electronic states, 2 runs (64 to 80 atoms): 73 to 106 s each on 16 vCPUs (AMD EPYC, Intel Xeon).", "RPBE single point on a slab, with a search for lower electronic states, 2 runs (64 to 80 atoms): 50 to 257 s each on 16 vCPUs (AMD EPYC, Intel Xeon).", "rev-vdW-DF2 force constants of an adsorbate by finite differences in the DFT code, 3 runs (80 atoms): 479 to 963 s each on 16 vCPUs (AMD EPYC, Intel Xeon)."]}